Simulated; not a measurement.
{"formula": "Cs2ZnRu(CN)6", "space_group": "Fm-3m", "property": "large polarons", "method": {"name": "r²SCAN, by Fröhlich's model and Feynman's solution of it, from the band masses, the Born charges and the vibrations at Γ", "program": "dft", "known_error": "In our tests on six simple semiconductors and halides, the electrons' coupling lay within 20% of the value that follows from measurements in five (listed by Devreese, arXiv:cond-mat/0004497) and was half of it in CuCl (whose measured phonon we took from memory), and holes, edges of d or f bands and compounds of Pb, Bi or Po weren't tested."}, "notes": ["Masses are in electron masses, at the polar phonons' energy from each band edge, and α is the Fröhlich coupling. The model leaves out short-range forces, which can trap a carrier whatever its α.", "Here k is in the reciprocal vectors of the cell that is given.", "The remaining notes are on the crystal's structure and ground state.", "The gap in r²SCAN is typically 20 to 30% too narrow, by our tests."], "caution": "Some of these results are doubtful; see the notes after them.", "structure": {"cell": {"a": 10.602}, "sites": [["Cs", "8c", 0.25, 0.25, 0.25], ["Zn", "4a", 0, 0, 0], ["Ru", "4b", 0.5, 0.5, 0.5], ["C", "24e", 0.3102, 0, 0], ["N", "24e", 0.2002, 0, 0]], "relaxed_in": "r²SCAN", "starting_structure": "a calculated one from the Materials Cloud three-dimensional crystals database, as copied in the data set Massive Atomic Diversity"}, "values": {"electron_frohlich_coupling": null, "electron_polaron_binding_meV": null, "electron_polaron_mass_m_e": null, "hole_frohlich_coupling": null, "hole_polaron_binding_meV": null, "hole_polaron_mass_m_e": null, "mean_longitudinal_polar_phonon_meV": null}, "ground_state": {"method": "r²SCAN", "program": "dft", "energy_above_hull_meV_per_atom": 0, "magnetic_order": "none"}, "notes_on_the_results": {"notes": ["A vibration at Γ is too near zero to tell whether the crystal would distort. It lies at 33i cm⁻¹, and its kinetic energy is 76% N and 24% C.", "ε∞ is 2.95. What follows is for the undistorted crystal, and leaves out any vibration that stays imaginary with the long wave's own field. By the others, 1/ε∞ − 1/ε₀, as a mean over directions, is 0.260. The longitudinal polar modes that screen most lie between 7 and 29 meV. One mean stands for them only roughly. Of all this, only ε∞ counts as a value.", "Electrons, at a point near k = (0.4, 0, 0): the conductivity mass is 2.2, and α uses ⟨√m⟩² = 2.2. Summed over the polar modes, α is 12.72, and with a mean phonon of 15 meV the length √(ħ/2mω) is 10.7 Å. The polaron is bound by 303 meV, and its mass is 850. The polaron's binding and mass are unsure, since so strongly coupled a carrier may well trap itself and hop, which a large polaron's model doesn't describe. None of these numbers for the electrons counts as a value, since the crystal may distort, and since in r²SCAN another valley at a point near k = (0.49, 0.49, 0.49), or a flat stretch of the band, lies within 0.05 eV of their edge, and the model leaves that out.", "Holes, at X: the conductivity mass is 2.0, and α uses ⟨√m⟩² = 2.8, over 2 bands. Summed over the polar modes, α is 14.38, and with a mean phonon of 15 meV the length √(ħ/2mω) is 9.5 Å. The polaron is bound by 376 meV, and its mass is 3600. With the band's anisotropy, the coupling is taken to add to the polaron's mass as α = 18.03 would in a round band. The bands' mixing, which is left out, would make the polaron heavier. By direction and band, the masses run from about 1.2 to 120 or more, so one mass stands for them only roughly. The polaron's binding and mass are unsure, since so strongly coupled a carrier may well trap itself and hop, which a large polaron's model doesn't describe. None of these numbers for the holes counts as a value, since the crystal may distort."]}, "run_times": {"this_property": ["r²SCAN DFPT Γ-point phonons, permittivity and Born charges with their ground state (16 atoms, 3×3×3 k-mesh, further k-points of its own for the field's response): 14 s on 16 vCPUs (AMD EPYC).", "r²SCAN single point with band energies, 2 runs (16 atoms, 3×3×3 k-mesh): 7 s (bands at 50 k-points) and 9 s (bands at 56 k-points) on 16 vCPUs (AMD EPYC).", "r²SCAN single point with band energies, 2 runs (16 atoms, 3×3×3 k-mesh, bands at 3 k-points): 6 to 8 s each on 4 vCPUs (AMD EPYC).", "Together these used 8.9 vCPU-minutes."]}}